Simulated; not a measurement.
{"formula": "AlCrSbO6", "space_group": "P4_2nm", "property": "infrared spectrum", "method": {"name": "r²SCAN+U (U = 1 eV on Cr), from the harmonic vibrations at Γ and the Born charges, with those charges from Berry phases, and with the electronic permittivity in HSE06", "program": "dft", "known_error": "In our tests of r²SCAN on 200 measured infrared and Raman lines of 41 crystals, half of the frequencies were within 1.6% and nine in ten within 7%, soft ones worst, but no intensity was compared with a measurement; none of those tests was on a magnet."}, "notes": ["In our tests HSE06's electronic permittivity was 5% below the measured one in MnO, and 7 to 25% below PBEsol+U's in four oxides.", "By symmetry, the optical modes are 3B1 + 9B2, seen in Raman spectra alone; 8A1 + 14E, seen in both Raman and infrared spectra; and 3A2, seen in neither.", "Only a few kinds of bond are examined in naming a mode's motion, so it may also stretch others.", "The lines are at their harmonic, transverse frequencies. Stability away from Γ wasn't calculated. Intensities are areas, averaged over directions and for a mole of the formula as it's written. A relative one has the largest as 100, and is null where symmetry forbids the line. Brackets give the direction of the field that is absorbed. Only the main shares of the kinetic energy are given.", "The values leave out spin–orbit coupling.", "The remaining notes are on the crystal's structure and ground state.", "r²SCAN+U can choose the wrong magnetic order, or give one to a crystal that really has none."], "values": {"infrared_active_lines": 22, "strongest_line_cm-1": 499, "its_intensity_km_per_mol": 2937, "total_intensity_km_per_mol": 11075, "highest_polar_longitudinal_frequency_cm-1": 840, "lines": [{"frequency_cm-1": 126, "symmetry": "E (⊥ c)", "relative_intensity": 0, "raman_active": true, "kinetic_energy": "Sb 75%"}, {"frequency_cm-1": 161, "symmetry": "B1", "relative_intensity": null, "raman_active": true, "kinetic_energy": "O 100%"}, {"frequency_cm-1": 209, "symmetry": "B2", "relative_intensity": null, "raman_active": true, "kinetic_energy": "Sb 75%"}, {"frequency_cm-1": 212, "symmetry": "E (⊥ c)", "relative_intensity": 0, "raman_active": true, "kinetic_energy": "Cr 44%, Al 28%, O 27%"}, {"frequency_cm-1": 257, "symmetry": "E (⊥ c)", "relative_intensity": 33, "raman_active": true, "kinetic_energy": "O 50%, Sb 40%"}, {"frequency_cm-1": 271, "symmetry": "A2", "relative_intensity": null, "raman_active": false, "kinetic_energy": "O 100%"}, {"frequency_cm-1": 282, "symmetry": "A2", "relative_intensity": null, "raman_active": false, "kinetic_energy": "O 100%"}, {"frequency_cm-1": 308, "symmetry": "E (⊥ c)", "relative_intensity": 20, "raman_active": true, "kinetic_energy": "O 59%, Cr 16%"}, {"frequency_cm-1": 314, "symmetry": "B2", "relative_intensity": null, "raman_active": true, "kinetic_energy": "Cr 50%, O 28%"}, {"frequency_cm-1": 325, "symmetry": "E (⊥ c)", "relative_intensity": 48, "raman_active": true, "kinetic_energy": "O 70%, Cr 23%"}, {"frequency_cm-1": 345, "symmetry": "E (⊥ c)", "relative_intensity": 18, "raman_active": true, "kinetic_energy": "O 62%, Cr 29%"}, {"frequency_cm-1": 356, "symmetry": "A1 (∥ c)", "relative_intensity": 4, "raman_active": true, "kinetic_energy": "Sb 54%, Cr 20%, O 16%"}, {"frequency_cm-1": 367, "symmetry": "E (⊥ c)", "relative_intensity": 6, "raman_active": true, "kinetic_energy": "Al 46%, O 34%, Cr 18%"}, {"frequency_cm-1": 386, "symmetry": "B2", "relative_intensity": null, "raman_active": true, "kinetic_energy": "Al 51%, O 37%"}, {"frequency_cm-1": 407, "symmetry": "B1", "relative_intensity": null, "raman_active": true, "kinetic_energy": "O 100%"}, {"frequency_cm-1": 413, "symmetry": "B1", "relative_intensity": null, "raman_active": true, "kinetic_energy": "O 100%"}, {"frequency_cm-1": 420, "symmetry": "E (⊥ c)", "relative_intensity": 4, "raman_active": true, "kinetic_energy": "Al 43%, O 30%, Cr 17%"}, {"frequency_cm-1": 425, "symmetry": "E (⊥ c)", "relative_intensity": 21, "raman_active": true, "kinetic_energy": "O 61%, Al 28%"}, {"frequency_cm-1": 448, "symmetry": "A1 (∥ c)", "relative_intensity": 16, "raman_active": true, "kinetic_energy": "Cr 55%, Al 32%", "motion": "stretches Cr–O"}, {"frequency_cm-1": 457, "symmetry": "A2", "relative_intensity": null, "raman_active": false, "kinetic_energy": "O 100%"}, {"frequency_cm-1": 479, "symmetry": "E (⊥ c)", "relative_intensity": 17, "raman_active": true, "kinetic_energy": "O 95%", "motion": "stretches Cr–O and Al–O"}, {"frequency_cm-1": 499, "symmetry": "A1 (∥ c)", "relative_intensity": 100, "raman_active": true, "kinetic_energy": "Al 48%, O 46%", "motion": "stretches Al–O"}, {"frequency_cm-1": 526, "symmetry": "E (⊥ c)", "relative_intensity": 1, "raman_active": true, "kinetic_energy": "O 92%", "motion": "stretches Cr–O"}, {"frequency_cm-1": 564, "symmetry": "B2", "relative_intensity": null, "raman_active": true, "kinetic_energy": "O 95%", "motion": "stretches Al–O and Cr–O"}, {"frequency_cm-1": 576, "symmetry": "E (⊥ c)", "relative_intensity": 13, "raman_active": true, "kinetic_energy": "O 98%"}, {"frequency_cm-1": 584, "symmetry": "A1 (∥ c)", "relative_intensity": 2, "raman_active": true, "kinetic_energy": "O 96%", "motion": "stretches Al–O"}, {"frequency_cm-1": 619, "symmetry": "A1 (∥ c)", "relative_intensity": 0, "raman_active": true, "kinetic_energy": "O 99%", "motion": "stretches Cr–O"}, {"frequency_cm-1": 620, "symmetry": "E (⊥ c)", "relative_intensity": 3, "raman_active": true, "kinetic_energy": "O 91%", "motion": "stretches Al–O"}, {"frequency_cm-1": 654, "symmetry": "B2", "relative_intensity": null, "raman_active": true, "kinetic_energy": "O 85%", "motion": "stretches Al–O and Cr–O"}, {"frequency_cm-1": 659, "symmetry": "A1 (∥ c)", "relative_intensity": 0, "raman_active": true, "kinetic_energy": "O 99%"}, {"frequency_cm-1": 662, "symmetry": "E (⊥ c)", "relative_intensity": 69, "raman_active": true, "kinetic_energy": "O 87%", "motion": "stretches Al–O"}, {"frequency_cm-1": 684, "symmetry": "B2", "relative_intensity": null, "raman_active": true, "kinetic_energy": "O 98%"}, {"frequency_cm-1": 717, "symmetry": "B2", "relative_intensity": null, "raman_active": true, "kinetic_energy": "O 70%, Al 19%"}, {"frequency_cm-1": 731, "symmetry": "B2", "relative_intensity": null, "raman_active": true, "kinetic_energy": "O 79%", "motion": "stretches Cr–O"}, {"frequency_cm-1": 749, "symmetry": "A1 (∥ c)", "relative_intensity": 0, "raman_active": true, "kinetic_energy": "O 99%"}, {"frequency_cm-1": 778, "symmetry": "A1 (∥ c)", "relative_intensity": 0, "raman_active": true, "kinetic_energy": "O 99%"}, {"frequency_cm-1": 808, "symmetry": "B2", "relative_intensity": null, "raman_active": true, "kinetic_energy": "O 99%"}]}, "structure": {"cell": {"a": 4.482, "c": 8.913}, "sites": [["Al", "2a", 0, 0, 0], ["Cr", "2a", 0, 0, 0.3313], ["Sb", "2a", 0, 0, 0.6642], ["O", "4c", 0.1893, 0.1893, 0.1632], ["O", "4c", 0.1998, 0.1998, 0.8365], ["O", "4c", 0.2001, 0.2001, 0.494]], "relaxed_in": "r²SCAN+U (U = 1 eV on Cr)", "starting_structure": "a calculated one from the Alexandria database"}, "ground_state": {"method": "r²SCAN+U", "program": "dft", "energy_above_hull_meV_per_atom": 21, "magnetic_order": "antiferromagnetic"}, "notes_on_the_results": {"notes": ["The Born charges, as means over directions and each element's atoms, are 3.48 for Al, 5.23 for Cr, 5.51 for Sb and −2.37 for O. A line's dipole needn't follow from the mean Born charges, since their principal values run from 3.93 to 6.28 for Cr and from −4.49 to −1.33 for O.", "The remaining notes are on the crystal's structure and ground state.", "In our tests on oxides of tetravalent or pentavalent Cr, so narrow a gap in r²SCAN with a U was typically a quarter of HSE06's. So it may be several times too narrow, though the only one that we could set against measurement was too wide."]}, "run_times": {"this_property": ["r²SCAN+U finite-difference Γ-point phonons with their ground state (36 atoms, 75 k-points, spin-polarised): 25 min on 16 vCPUs (AMD EPYC).", "r²SCAN+U single point with Berry-phase polarisation, 22 runs (36 atoms, 6×6×6 k-mesh, spin-polarised): 36 s to 3.4 min each on 16 vCPUs (AMD EPYC), summing to 43 min.", "HSE06 single point (36 atoms, 32 k-points, spin-polarised): 7.5 min on 16 vCPUs (AMD EPYC).", "HSE06 DFPT permittivity and Born charges with their ground state (36 atoms, 32 k-points, further k-points of its own for the field's response, spin-polarised): 7.0 min on 32 vCPUs (AMD EPYC).", "Together these used 24 vCPU-hours."]}}